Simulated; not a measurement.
{"formula": "Ca3SnTe4", "space_group": "P4/mmm", "property": "lattice thermal conductivity", "of": {"temperature_K": 300}, "method": {"name": "the phonons' Boltzmann equation with three-phonon, four-phonon and isotope scattering, and wave-like tunnelling between branches, on forces from r²SCAN+rVV10", "program": "The DFT code, phono3py 4.13 and FourPhonon 1.3, with our own scripts for the force constants", "known_error": "In our test of r²SCAN near 300 K on 44 crystals that are bonded in three dimensions, it lay typically 13% above single crystals' measured values and 50% above polycrystals', and one in ten was off by a factor of 2."}, "notes": ["The crystal is taken as perfectly ordered, and any mixing of its elements on one kind of site, as in a solid solution, would usually lower the conductivity, and greatly if their masses differ widely.", "The conductivity is a mean over directions, for the perfect lattice as it is at 0 K, whether or not that survives to this temperature.", "The force constants were fitted to the forces in 90 randomly displaced supercells, with Born charges found by perturbation theory with r²SCAN.", "The strongest bonds set the cubic forces' share, which says little of a loosely held atom.", "The carriers' medians are weighted by the heat that each mode carries, and that of the free path needn't be the product of the other two. These medians follow whichever modes still carry the heat, so more scattering can raise them.", "Branches are counted from the lowest at each wavevector.", "The phonons' mesh has 1,445 wavevectors, and a listed mode's share of the heat is that of all its equivalent wavevectors together. The modes nearest Γ also stand for the longer waves that the mesh misses, so their shares, and those of the lowest frequencies, depend on the mesh. The four-phonon rates are sampled at random, so the lifetime and share of a mode that is scattered mostly that way can be far off.", "Tunnelling between branches is in the conductivity, and is left out of the shares of the heat and of the medians.", "An element's sites are numbered in the order in which the structure lists them.", "Wavevectors q are in the reciprocal axes of the conventional cell.", "The values leave out spin–orbit coupling.", "The remaining notes are on the crystal's structure and ground state.", "Without spin–orbit coupling, a narrow gap in r²SCAN+rVV10 of a compound of Sb, Te, Hg or Tl can be too wide as well as too narrow.", "With spin–orbit coupling a gap in r²SCAN+rVV10 is usually too narrow, so it needn't be nearer the real one than the gap without."], "values": {"conductivity_W_per_m_K": 3.7, "conductivity_by_axis_W_per_m_K": {"a": 4.3, "b": 4.3, "c": 2.6}, "isotopically_pure_conductivity_W_per_m_K": 3.8, "conductivity_in_100_nm_grains_W_per_m_K": 2.9, "conductivity_by_axis_within_one_100_nm_grain_W_per_m_K": {"a": 3.4, "b": 3.4, "c": 1.9}, "frequency_below_which_heat_is_carried_in_100_nm_grains_cm-1": {"50%": 61, "90%": 100}, "percent_of_heat_by_the_lowest_three_branches_in_100_nm_grains": 42, "lattice_thermal_diffusivity_mm2_per_s": 3.0, "isochoric_heat_capacity_MJ_per_m3_K": 1.26, "heat_carriers": {"median_free_path_nm": 16, "median_speed_km_per_s": 1.8, "median_lifetime_ps": 7.8, "percent_of_heat_capacity_that_carries_half_the_heat": 6.1}, "frequency_below_which_heat_is_carried_cm-1": {"50%": 55, "90%": 95}, "percent_of_heat_by_frequency_cm-1": {"0 to 20": 12, "20 to 40": 17, "40 to 60": 27, "60 to 80": 23, "80 to 100": 13, "100 to 120": 4, "over 120": 4}, "percent_of_heat_by_branch": {"1": 21, "2": 16, "3": 13, "4": 6, "5": 5, "6": 7, "7 to 24": 32}, "modes_that_carry_the_most_heat": [{"branch": 1, "at": "q = (1/17, 0, 0)", "equivalent_wavevectors": 4, "frequency_cm-1": 8, "speed_km_per_s": 1.9, "lifetime_ps": 420, "percent_of_heat": 3.0}, {"branch": 2, "at": "q = (0, 0, 1/5)", "equivalent_wavevectors": 2, "frequency_cm-1": 10, "speed_km_per_s": 1.8, "lifetime_ps": 320, "percent_of_heat": 1.4}, {"branch": 1, "at": "q = (0, 0, 1/5)", "equivalent_wavevectors": 2, "frequency_cm-1": 10, "speed_km_per_s": 1.8, "lifetime_ps": 320, "percent_of_heat": 1.4}, {"branch": 2, "at": "q = (1/17, 1/17, 0)", "equivalent_wavevectors": 4, "frequency_cm-1": 11, "speed_km_per_s": 1.8, "lifetime_ps": 200, "percent_of_heat": 1.2}, {"branch": 1, "at": "q = (2/17, 1/17, 0)", "equivalent_wavevectors": 8, "frequency_cm-1": 18, "speed_km_per_s": 1.8, "lifetime_ps": 120, "percent_of_heat": 1.2}, {"branch": 3, "at": "q = (1/17, 0, 1/5)", "equivalent_wavevectors": 8, "frequency_cm-1": 26, "speed_km_per_s": 4.0, "lifetime_ps": 18, "percent_of_heat": 1.1}, {"branch": 1, "at": "q = (2/17, 0, 0)", "equivalent_wavevectors": 4, "frequency_cm-1": 16, "speed_km_per_s": 1.9, "lifetime_ps": 130, "percent_of_heat": 0.7}, {"branch": 3, "at": "q = (1/17, 0, 0)", "equivalent_wavevectors": 4, "frequency_cm-1": 17, "speed_km_per_s": 3.8, "lifetime_ps": 22, "percent_of_heat": 0.7}], "heat_capacity_weighted_anharmonic_linewidth_percent_of_frequency": 2.2, "cubic_forces_at_classical_thermal_displacements_percent_of_harmonic": 23, "four_phonon_percent_of_heat_carrying_phonons_scattering": 23, "tunnelling_percent_of_conductivity": 4}, "structure": {"cell": {"a": 4.486, "c": 12.738}, "sites": [["Ca", "1a", 0, 0, 0], ["Ca", "2h", 0.5, 0.5, 0.2498], ["Sn", "1b", 0, 0, 0.5], ["Te", "1c", 0.5, 0.5, 0], ["Te", "1d", 0.5, 0.5, 0.5], ["Te", "2g", 0, 0, 0.2499]], "relaxed_in": "r²SCAN+rVV10", "starting_structure": "a calculated one, made by putting other elements into a structure from the Materials Project or the Crystallography Open Database and relaxing it with the learned potential PET-OMat"}, "ground_state": {"method": "r²SCAN+rVV10", "program": "dft", "energy_above_hull_meV_per_atom": 12, "magnetic_order": "none"}, "notes_on_the_results": {"notes": ["The conductivity would be 44% higher without four-phonon scattering, and 6% lower in the relaxation-time approximation.", "Our own correction for the longest sound waves, which phono3py's mesh samples poorly, gives 5% of the conductivity.", "The grains' walls are taken to scatter every phonon. The conductivity in grains includes 0.16 W/(m K) of tunnelling, which was calculated again with the walls' scattering added to the modes' widths. The values by axis within one grain include tunnelling.", "Tunnelling isn't calculated again for the mean values without four-phonon scattering and with one isotope of each element, but is held at 0.16 W/(m K).", "By the fitted force constants, the lowest optical mode at Γ is 34 cm⁻¹, moving the atoms mostly perpendicular to c, with 82% of its kinetic energy on Sn and 13% on Te; and the lowest mode of the waves that double the cell, at Z, is 23 cm⁻¹, moving the atoms mostly perpendicular to c, with 77% of its kinetic energy on Te (43% on Te3 and 34% on Te1) and 23% on Ca (13% on Ca2 and 10% on Ca1). Under 40 cm⁻¹ the fit can be off by tens of cm⁻¹, and can hide a weak instability. A mode can be low because its atoms are heavy, so these shares needn't show which atom is held most loosely. But a separate calculation by frozen waves gave 16 cm⁻¹ for the lowest optical mode at Γ. So at least one of the two calculations is off there, and the conductivity may be too.", "A separate calculation of its harmonic spectrum, by frozen waves, found no imaginary mode at its own wavevectors."]}, "run_times": {"this_property": ["Drawing of randomly displaced supercells: 1 s on 4 vCPUs (Intel Xeon).", "r²SCAN+rVV10 single point, 94 runs: from 8 s (24 atoms, 12 k-points) to 32 s (40 atoms, 18 k-points) on 16 vCPUs (AMD EPYC), summing to 29 min.", "r²SCAN DFPT permittivity and Born charges with their ground state (8 atoms, 144 k-points, 400-point k-mesh for the density and further k-points of its own for the field's response): 49 s on 16 vCPUs (AMD EPYC).", "phono3py and FourPhonon, phonon Boltzmann transport with three-phonon scattering and randomly sampled four-phonon processes, after a fit of force constants to given forces (8 atoms, 1,445 three-phonon q-points): 4.0 min on 16 vCPUs (AMD EPYC).", "Together these used 8.9 vCPU-hours."]}}